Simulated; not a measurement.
{"formula": "Si2ON2", "space_group": "Cmc2_1", "property": "a dopant's or impurity's charge states, levels and formation energy", "of": {"defect": "Pt on Si's site"}, "series": ["Guests on Si's site in Si2ON2 (Cmc2_1)", "Pt on Si's site in different crystals"], "results": {"r²SCAN": {"method": {"name": "r²SCAN supercell at one k-point, searched from several starting structures in PBEsol, corrected for its size, and set against HSE06's band edges, with the energies of the states that are stable or nearly so from a larger supercell of 160 atoms", "program": "VASP 6.6.1 for the supercells and the alignment of the band edges, and our DFT code for the host's permittivities, gap in HSE06 and competing phases, with our own scripts for the search, the relaxations and the size correction", "known_error": "As it's run here, against 33 measured levels of 4d and 5d metals on a site (21 in Si or Ge), this method was 0.18 eV off on average, or 14% of the gap (35% at worst), and mostly too high, where guessing mid-gap is 26% off. Any that it didn't find in the gap (5) count as at its edge. That passed our mark. The tests of the method as it's run here weren't blind: the calculation, and our rules for which values count, were refined after results on those cases had been seen, though nothing was fitted to them. Formation energies were checked only for 8 interstitial 3d metals in Si, and were 0.43 eV (16%) from measured ones on average, and mostly too low.", "formation_energies": "They are VASP's, all lowered by 0.09 eV, which is our DFT code's difference from it on single points at a charge of −1, each with its own elements. That is because VASP's PAW files here are lighter."}, "values": {"host_band_gap_in_HSE06_eV": 6.62, "stable_charges": [2, 1, 0, -1, -2, -3, -4], "transition_levels": [{"charges": "+2/+1", "above_valence_band_eV": 0.25, "below_conduction_band_eV": 6.37}, {"charges": "+1/0", "above_valence_band_eV": 1.41, "below_conduction_band_eV": 5.21}, {"charges": "0/-1", "above_valence_band_eV": 2.59, "below_conduction_band_eV": 4.03}, {"charges": "-1/-2", "above_valence_band_eV": 4.08, "below_conduction_band_eV": 2.53}, {"charges": "-2/-3", "above_valence_band_eV": 4.51, "below_conduction_band_eV": 2.11}, {"charges": "-3/-4", "above_valence_band_eV": 5.71, "below_conduction_band_eV": 0.9}], "formation_energy_with_fermi_level_at_valence_band_top_eV": {"+2": 6.45, "+1": 6.7, "0": 8.1, "-1": 10.69, "-2": 14.77, "-3": 19.28, "-4": 24.99}, "formation_energy_with_fermi_level_in_mid_gap_eV": 7.38, "growth_for_these_energies": {"favours_the_defect": "most", "chemical_potentials_from_elements_at_0_K_eV": {"Pt": -0.31, "Si": -1.69}, "in_equilibrium_with": ["N₂ gas at 1000 K and 1 bar", "solid Pt₂Si from the Materials Project", "solid SiO₂ from the Materials Project"]}, "unpaired_electrons": {"+2": 0, "+1": 1, "0": 0, "-1": 1, "-2": null, "-3": 1, "-4": 0}, "capture_of_a_carrier": {"charge_before": 0, "captures": "electron", "zero_phonon_line_eV": 4.03, "relaxation_energy_eV": 0.74, "mean_phonon_energy_meV": 97, "huang_rhys_factor": 7.6, "classical_barrier_to_nonradiative_capture_eV": 3.65, "emission_peak_if_radiative_eV": 3.29, "emission_width_at_300_K_eV": 0.65}}, "bader_charges": {"method": "Bader's partition of r²SCAN's density in our DFT code, on VASP's structures and spins, in units of e. They are usually much smaller than formal charges.", "by_the_cell's_charge": {"+2": {"guest": 1.46, "atom_that_it_replaces": 3.26, "nearest_neighbours": [{"element": "O", "count": 1, "mean_charge": -1.11, "in_the_perfect_crystal": -1.7}, {"element": "N", "count": 3, "mean_charge": -1.63, "in_the_perfect_crystal": -2.41}]}, "+1": {"guest": 1.34, "atom_that_it_replaces": 3.26, "nearest_neighbours": [{"element": "O", "count": 1, "mean_charge": -1.21, "in_the_perfect_crystal": -1.7}, {"element": "N", "count": 3, "mean_charge": -1.75, "in_the_perfect_crystal": -2.41}]}, "0": {"guest": 1.21, "atom_that_it_replaces": 3.26, "nearest_neighbours": [{"element": "O", "count": 1, "mean_charge": -1.34, "in_the_perfect_crystal": -1.7}, {"element": "N", "count": 3, "mean_charge": -1.88, "in_the_perfect_crystal": -2.41}]}, "−1": {"guest": 0.98, "atom_that_it_replaces": 3.26, "nearest_neighbours": [{"element": "O", "count": 1, "mean_charge": -1.4, "in_the_perfect_crystal": -1.7}, {"element": "N", "count": 3, "mean_charge": -2.02, "in_the_perfect_crystal": -2.41}]}, "−2": {"guest": 0.59, "atom_that_it_replaces": 3.26, "nearest_neighbours": [{"element": "O", "count": 1, "mean_charge": -1.39, "in_the_perfect_crystal": -1.7}, {"element": "N", "count": 3, "mean_charge": -2.12, "in_the_perfect_crystal": -2.41}]}, "−3": {"guest": 0.12, "atom_that_it_replaces": 3.26, "nearest_neighbours": [{"element": "Si", "count": 1, "mean_charge": 3.06, "in_the_perfect_crystal": 3.26}, {"element": "O", "count": 1, "mean_charge": -1.42, "in_the_perfect_crystal": -1.7}, {"element": "N", "count": 3, "mean_charge": -2.18, "in_the_perfect_crystal": -2.41}]}, "−4": {"guest": -0.29, "atom_that_it_replaces": 3.26, "nearest_neighbours": [{"element": "Si", "count": 1, "mean_charge": 2.99, "in_the_perfect_crystal": 3.26}, {"element": "O", "count": 1, "mean_charge": -1.45, "in_the_perfect_crystal": -1.7}, {"element": "N", "count": 3, "mean_charge": -2.26, "in_the_perfect_crystal": -2.41}]}}}, "second_code": {"method": "Our DFT code repeated the stable states in r²SCAN as single points on VASP's structures and spins, with its own PAW files and its own energies of the elements. It then searched each for a lower electronic state, with the spin free and the atoms held. The structures, the band edges, any change in a larger supercell and any hydrogen-like estimate are taken from the first calculation, so those aren't checked.", "levels_above_valence_band": {"(+2/+1)": {"VASP_eV": 0.25, "dft_eV": 0.27, "difference_as_percent_of_the_gap": 0.3}, "(+1/0)": {"VASP_eV": 1.41, "dft_eV": 1.43, "difference_as_percent_of_the_gap": 0.3}, "(0/−1)": {"VASP_eV": 2.59, "dft_eV": 2.59, "difference_as_percent_of_the_gap": 0.0}, "(−1/−2)": {"VASP_eV": 4.08, "dft_eV": 4.07, "difference_as_percent_of_the_gap": -0.2}, "(−2/−3)": {"VASP_eV": 4.51, "dft_eV": 4.53, "difference_as_percent_of_the_gap": 0.3}, "(−3/−4)": {"VASP_eV": 5.71, "dft_eV": 5.68, "difference_as_percent_of_the_gap": -0.5}}, "formation_energy_from_the_elements_in_mid_gap": {"VASP_eV": 8.86, "dft_eV": 8.76, "difference_as_percent": -1.1}, "search_by_charge": {"+2": "It found no state more than 0.05 eV lower.", "+1": "It found no state more than 0.05 eV lower.", "0": "It found no state more than 0.05 eV lower.", "−1": "It found no state more than 0.05 eV lower.", "−2": "It found no state more than 0.05 eV lower.", "−3": "It found no state more than 0.05 eV lower.", "−4": "It found no state more than 0.05 eV lower."}}, "g0w0": {"method": "Our DFT code ran G₀W₀ from r²SCAN, without spin–orbit coupling, on the host's own cell, with a k-mesh of 3×3×3, and on the defect's closed shells, with the supercell's 80 sites and one k-point. A closed shell's quasiparticle gives the level with the atoms held, and our own code corrects that for the cell's size, taking its charge as a point. VASP's energy of the relaxation that follows is added where an electron leaves, and subtracted where one arrives. A level that takes several electrons at once is the mean of its steps. These levels weren't converged in the cell's size or checked against measurements, and a d or f level can depend strongly on the functional from which G₀W₀ starts.", "host's_gap_eV": 7.62, "levels": {"(+2/+1)": {"r²SCAN's_level_as_percent_of_HSE06's_gap": 4, "G₀W₀'s_level_above_its_valence_band_eV": 0.38, "as_percent_of_its_gap": 5, "steps": [{"from_charge": 2, "to_charge": 1, "G₀W₀'s_level_with_the_atoms_held_eV": 0.98, "r²SCAN's_relaxation_energy_eV": 0.68, "change_in_a_larger_supercell_eV": 0.09}]}, "(+1/0)": {"r²SCAN's_level_as_percent_of_HSE06's_gap": 21, "G₀W₀'s_level_above_its_valence_band_eV": 1.8, "as_percent_of_its_gap": 24, "steps": [{"from_charge": 0, "to_charge": 1, "G₀W₀'s_level_with_the_atoms_held_eV": 1.02, "r²SCAN's_relaxation_energy_eV": 0.67, "change_in_a_larger_supercell_eV": 0.11}]}, "(0/−1)": {"r²SCAN's_level_as_percent_of_HSE06's_gap": 39, "G₀W₀'s_level_above_its_valence_band_eV": 2.88, "as_percent_of_its_gap": 38, "steps": [{"from_charge": 0, "to_charge": -1, "G₀W₀'s_level_with_the_atoms_held_eV": 3.68, "r²SCAN's_relaxation_energy_eV": 0.74, "change_in_a_larger_supercell_eV": -0.06}]}, "(−1/−2)": {"r²SCAN's_level_as_percent_of_HSE06's_gap": 62, "G₀W₀'s_level_above_its_valence_band_eV": 4.58, "as_percent_of_its_gap": 60, "steps": [{"from_charge": -2, "to_charge": -1, "G₀W₀'s_level_with_the_atoms_held_eV": 3.66, "r²SCAN's_relaxation_energy_eV": 1.06, "change_in_a_larger_supercell_eV": -0.14}]}, "(−2/−3)": {"r²SCAN's_level_as_percent_of_HSE06's_gap": 68, "G₀W₀'s_level_above_its_valence_band_eV": 5.02, "as_percent_of_its_gap": 66, "steps": [{"from_charge": -2, "to_charge": -3, "G₀W₀'s_level_with_the_atoms_held_eV": 6.32, "r²SCAN's_relaxation_energy_eV": 1.29}]}, "(−3/−4)": {"r²SCAN's_level_as_percent_of_HSE06's_gap": 86, "G₀W₀'s_level_above_its_valence_band_eV": 6.3, "as_percent_of_its_gap": 83, "steps": [{"from_charge": -4, "to_charge": -3, "G₀W₀'s_level_with_the_atoms_held_eV": 5.59, "r²SCAN's_relaxation_energy_eV": 0.79, "change_in_a_larger_supercell_eV": -0.08}]}}}}, "HSE06": {"method": {"name": "HSE06 supercell at one k-point, with the atoms relaxed from where r²SCAN left them after a search in PBEsol, and also from where the other hybrid did, and corrected for its size, with r²SCAN's changes of energy in a larger supercell of 160 atoms", "program": "Our DFT code, after the semilocal runs in VASP 6.6.1, with our own scripts for the search, the relaxations and the size correction", "known_error": "As it's run here, against 33 measured levels of 4d and 5d metals on a site (21 in Si or Ge), this method was 0.12 eV off on average, or 10% of the gap (32% at worst), and mostly too high, where guessing mid-gap is 26% off. Any that it didn't find in the gap (6) count as at its edge. That passed our mark. The tests of the method as it's run here weren't blind: the calculation, and our rules for which values count, were refined after results on those cases had been seen, though nothing was fitted to them."}, "values": {"host_band_gap_eV": 6.6, "stable_charges": [1, 0, -1, -2, -3, -4], "transition_levels": [{"charges": "+1/0", "above_valence_band_eV": 1.04, "below_conduction_band_eV": 5.55}, {"charges": "0/-1", "above_valence_band_eV": 2.4, "below_conduction_band_eV": 4.2}, {"charges": "-1/-2", "above_valence_band_eV": 3.99, "below_conduction_band_eV": 2.61}, {"charges": "-2/-3", "above_valence_band_eV": 4.57, "below_conduction_band_eV": 2.03}, {"charges": "-3/-4", "above_valence_band_eV": 5.59, "below_conduction_band_eV": 1.01}], "capture_of_a_carrier": {"charge_before": -2, "captures": "hole", "zero_phonon_line_eV": 3.99, "relaxation_energy_eV": 1.06, "mean_phonon_energy_meV": 71, "huang_rhys_factor": 14.9, "classical_barrier_to_nonradiative_capture_eV": 2.01, "emission_peak_if_radiative_eV": 2.92, "emission_width_at_300_K_eV": 0.69}}}, "DD-RSH-CAM": {"method": {"name": "DD-RSH-CAM supercell at one k-point, with the atoms relaxed from where r²SCAN left them after a search in PBEsol, and corrected for its size, with r²SCAN's changes of energy in a larger supercell of 160 atoms", "program": "Our DFT code, after the semilocal runs in VASP 6.6.1, with our own scripts for the search, the relaxations and the size correction", "known_error": "As it's run here, against 31 measured levels of 4d and 5d metals on a site (21 in Si or Ge), this method was 0.17 eV off on average, or 13% of the gap (32% at worst), and mostly too high, where guessing mid-gap is 25% off. Any that it didn't find in the gap (6) count as at its edge. That passed our mark. It gave no value for 2 more. The tests of the method as it's run here weren't blind: the calculation, and our rules for which values count, were refined after results on those cases had been seen, though nothing was fitted to them."}, "values": {"host_band_gap_eV": 8.13, "stable_charges": [2, 1, 0, -1, -2, -3, -4], "transition_levels": [{"charges": "+2/+1", "above_valence_band_eV": 0.36, "below_conduction_band_eV": 7.77}, {"charges": "+1/0", "above_valence_band_eV": 1.72, "below_conduction_band_eV": 6.41}, {"charges": "0/-1", "above_valence_band_eV": 3.19, "below_conduction_band_eV": 4.94}, {"charges": "-1/-2", "above_valence_band_eV": 4.97, "below_conduction_band_eV": 3.16}, {"charges": "-2/-3", "above_valence_band_eV": 5.8, "below_conduction_band_eV": 2.32}, {"charges": "-3/-4", "above_valence_band_eV": 6.6, "below_conduction_band_eV": 1.53}], "capture_of_a_carrier": {"charge_before": 0, "captures": "electron", "zero_phonon_line_eV": 4.94, "relaxation_energy_eV": 0.87, "mean_phonon_energy_meV": 109, "huang_rhys_factor": 8.0, "classical_barrier_to_nonradiative_capture_eV": 4.72, "emission_peak_if_radiative_eV": 4.07, "emission_width_at_300_K_eV": 0.74}}}}, "agreement": "The functionals r²SCAN, HSE06 and DD-RSH-CAM agree that this defect can turn positive (a donor level) or negative (an acceptor level), but not on its charges: in r²SCAN and DD-RSH-CAM it is stable at a charge of +2, +1, 0, −1, −2, −3 and −4; in HSE06 at +1, 0, −1, −2, −3 and −4. A level counts here however deep it is, and needn't dope the crystal. Of the levels that can be compared, (+1/0) differs most: r²SCAN, HSE06 and DD-RSH-CAM put it 21%, 16% and 21% of the way up their gaps, and differ by 5% of the gap. These results aren't independent: the hybrids start from r²SCAN's structures and spins, or from each other's, and try no other charge, and r²SCAN takes HSE06's band edges. At a charge of −2 their spins differ, with a net moment of 0 μB in r²SCAN, 0 μB in HSE06 and 2 μB in DD-RSH-CAM.", "formation_energy_from_the_elements_in_mid_gap": {"about": "The guest comes from its element at 0 K, and any atom that it replaces returns to its own, so no compound limits their chemical potentials. The Fermi level is in the middle of HSE06's gap, and each method has its own lowest charge there. The elements have r²SCAN's structures and magnetic orders in each method, but for weak moments and moves worth under 0.05 eV, and any change that r²SCAN found in a larger supercell is added in each. Unless it's noted otherwise, the r²SCAN and rev-vdW-DF2 values are VASP's, shifted by our DFT code's difference from it on single points in r²SCAN. The HSE06 value comes from the same code and supercells as its levels, with no dispersion forces. The rev-vdW-DF2 value comes from single points in VASP on r²SCAN's structures and spins, at each charge within 0.5 eV of the lowest in r²SCAN. HSE06's and rev-vdW-DF2's formation energies haven't been checked against measurements. HSE06's value rests on elemental Pt, and a hybrid is poorly suited to a metal with partly filled d bands.", "r²SCAN": {"program": "VASP, shifted towards our DFT code", "charge": -1, "energy_eV": 8.76}, "HSE06": {"program": "our DFT code", "charge": -1, "energy_eV": 8.57, "by_charge_with_fermi_level_at_valence_band_top_eV": {"+1": 8.43, "0": 9.47, "−1": 11.86, "−2": 15.85, "−3": 20.42, "−4": 26.01}}, "rev-vdW-DF2": {"program": "VASP, shifted towards our DFT code", "charge": -1, "energy_eV": 8.32}, "agreement": {"on_the_sign": "they agree", "spread_eV": 0.44, "spread_as_percent_of_the_mean_size": 5}}, "explaining_quantities": {"about": "These are for the first supercell, and the charges that came out stable, except those whose energy is only an estimate. Each functional relaxes from the last one's structure, and stops once it's predicted to gain under 8 meV more (16 in r²SCAN, after its first step), so distances may be a few hundredths of an Å off its own minimum, or still the last one's. One k-point can split bonds that should be equal, by as much as 6% for a soft centre in a narrow gap, and so a splitting of that size doesn't show a real distortion. A guest's move off its site may be false too. Orbitals are Kohn–Sham ones at the supercell's one k-point, which misses the band edges, and count from that functional's own valence-band top with no correction for the cell's charge, so they aren't transition levels. The nearest atoms needn't all be bonded.", "host_band_edges_on_r²SCAN's_structure_with_the_mean_potentials_aligned": {"r²SCAN": {"valence_band_top_eV": 0.0, "conduction_band_bottom_eV": 5.63}, "HSE06": {"valence_band_top_eV": -0.72, "conduction_band_bottom_eV": 5.9}}, "host_static_permittivity_in_r²SCAN_principal_values": [5.4, 6.1, 6.5], "r²SCAN": {"moments_and_shares": "within VASP's atomic spheres", "nearest_atoms_of_the_replaced_atom_Å": {"O": [1.62], "N": [1.72, 1.72, 1.73]}, "by_charge": {"+2": {"nearest_atoms_Å": {"O": [1.85], "N": [1.91, 1.92, 1.95]}, "guest_off_its_site_Å": 0.22, "largest_move_of_a_host_atom_Å": 0.52, "the_cell's_moment_μB": 0, "highest_filled_orbital": {"eV": -0.23, "percent_on_the_guest": 1}, "lowest_empty_orbital": {"eV": 0.42, "percent_on_the_guest": 43}}, "+1": {"nearest_atoms_Å": {"O": [1.91], "N": [1.95, 1.95, 1.96]}, "guest_off_its_site_Å": 0.29, "largest_move_of_a_host_atom_Å": 0.63, "the_cell's_moment_μB": 1, "moment_on_the_guest_μB": 0.38, "highest_filled_orbital": {"eV": 0.15, "percent_on_the_guest": 39}, "lowest_empty_orbital": {"eV": 0.97, "percent_on_the_guest": 47}}, "0": {"nearest_atoms_Å": {"N": [1.98, 1.99, 2.0], "O": [1.99]}, "guest_off_its_site_Å": 0.38, "largest_move_of_a_host_atom_Å": 0.76, "the_cell's_moment_μB": 0, "highest_filled_orbital": {"eV": 0.81, "percent_on_the_guest": 44}, "lowest_empty_orbital": {"eV": 1.66, "percent_on_the_guest": 57}}, "-1": {"nearest_atoms_Å": {"N": [1.99, 2.07, 2.09], "O": [2.01]}, "guest_off_its_site_Å": 0.45, "largest_move_of_a_host_atom_Å": 0.85, "the_cell's_moment_μB": 1, "moment_on_the_guest_μB": 0.54, "highest_filled_orbital": {"eV": 1.61, "percent_on_the_guest": 57}, "lowest_empty_orbital": {"eV": 2.79, "percent_on_the_guest": 66}}, "-2": {"is_settled": false, "nearest_atoms_Å": {"N": [2.0, 2.08, 2.33], "O": [2.03], "Si": [2.49]}, "guest_off_its_site_Å": 0.62, "largest_move_of_a_host_atom_Å": 1.1, "the_cell's_moment_μB": 0, "highest_filled_orbital": {"eV": 2.32, "percent_on_the_guest": 63}, "lowest_empty_orbital": {"eV": 3.13, "percent_on_the_guest": 61}}, "-3": {"nearest_atoms_Å": {"N": [2.04, 2.17, 2.37], "O": [2.07], "Si": [2.27]}, "guest_off_its_site_Å": 0.73, "largest_move_of_a_host_atom_Å": 1.43, "the_cell's_moment_μB": 1, "moment_on_the_guest_μB": 0.5, "highest_filled_orbital": {"eV": 2.11, "percent_on_the_guest": 56}, "lowest_empty_orbital": {"eV": 3.29, "percent_on_the_guest": 68}}, "-4": {"nearest_atoms_Å": {"O": [2.06], "N": [2.07, 2.35, 2.39], "Si": [2.18]}, "guest_off_its_site_Å": 0.83, "largest_move_of_a_host_atom_Å": 1.49, "the_cell's_moment_μB": 0, "highest_filled_orbital": {"eV": 3.06, "percent_on_the_guest": 72}, "lowest_empty_orbital": {"eV": 6.05, "percent_on_the_guest": 43}}}}, "HSE06": {"moments_and_shares": "Hirshfeld's and Voronoi's, in our DFT code", "nearest_atoms_of_the_replaced_atom_Å": {"O": [1.62], "N": [1.72, 1.72, 1.73]}, "by_charge": {"+1": {"nearest_atoms_Å": {"O": [1.88], "N": [1.92, 1.93, 1.93]}, "guest_off_its_site_Å": 0.28, "largest_move_of_a_host_atom_Å": 0.59, "the_cell's_moment_μB": 1, "moment_on_the_guest_μB": 0.39, "highest_filled_orbital": {"eV": 0.02, "percent_on_the_guest": 25}, "lowest_empty_orbital": {"eV": 1.85, "percent_on_the_guest": 35}}, "0": {"nearest_atoms_Å": {"O": [1.95], "N": [1.95, 1.96, 1.98]}, "guest_off_its_site_Å": 0.37, "largest_move_of_a_host_atom_Å": 0.72, "the_cell's_moment_μB": 0, "highest_filled_orbital": {"eV": 0.7, "percent_on_the_guest": 28}, "lowest_empty_orbital": {"eV": 2.73, "percent_on_the_guest": 46}}, "-1": {"nearest_atoms_Å": {"O": [1.97], "N": [1.98, 2.04, 2.06]}, "guest_off_its_site_Å": 0.42, "largest_move_of_a_host_atom_Å": 0.8, "the_cell's_moment_μB": 1, "moment_on_the_guest_μB": 0.59, "highest_filled_orbital": {"eV": 1.63, "percent_on_the_guest": 43}, "lowest_empty_orbital": {"eV": 3.88, "percent_on_the_guest": 54}}, "-2": {"nearest_atoms_Å": {"N": [1.98, 2.06, 2.34], "O": [1.99]}, "guest_off_its_site_Å": 0.59, "largest_move_of_a_host_atom_Å": 0.99, "the_cell's_moment_μB": 0, "highest_filled_orbital": {"eV": 2.47, "percent_on_the_guest": 49}, "lowest_empty_orbital": {"eV": 4.5, "percent_on_the_guest": 51}}, "-3": {"nearest_atoms_Å": {"N": [2.02, 2.14, 2.37], "O": [2.04], "Si": [2.27]}, "guest_off_its_site_Å": 0.72, "largest_move_of_a_host_atom_Å": 1.41, "the_cell's_moment_μB": 1, "moment_on_the_guest_μB": 0.59, "highest_filled_orbital": {"eV": 2.29, "percent_on_the_guest": 42}, "lowest_empty_orbital": {"eV": 4.45, "percent_on_the_guest": 54}}, "-4": {"nearest_atoms_Å": {"O": [2.04], "N": [2.06, 2.34, 2.38], "Si": [2.17]}, "guest_off_its_site_Å": 0.82, "largest_move_of_a_host_atom_Å": 1.47, "the_cell's_moment_μB": 0, "highest_filled_orbital": {"eV": 3.16, "percent_on_the_guest": 54}, "lowest_empty_orbital": {"eV": 7.1, "percent_on_the_guest": 13}}}}, "DD-RSH-CAM": {"moments_and_shares": "Hirshfeld's and Voronoi's, in our DFT code", "nearest_atoms_of_the_replaced_atom_Å": {"O": [1.61], "N": [1.72, 1.72, 1.73]}, "by_charge": {"+2": {"nearest_atoms_Å": {"O": [1.8], "N": [1.85, 1.88, 1.91]}, "guest_off_its_site_Å": 0.2, "largest_move_of_a_host_atom_Å": 0.46, "the_cell's_moment_μB": 0, "highest_filled_orbital": {"eV": -0.26, "percent_on_the_guest": 0}, "lowest_empty_orbital": {"eV": 2.72, "percent_on_the_guest": 35}}, "+1": {"nearest_atoms_Å": {"O": [1.87], "N": [1.91, 1.92, 1.92]}, "guest_off_its_site_Å": 0.28, "largest_move_of_a_host_atom_Å": 0.59, "the_cell's_moment_μB": 1, "moment_on_the_guest_μB": 0.38, "highest_filled_orbital": {"eV": -0.11, "percent_on_the_guest": 8}, "lowest_empty_orbital": {"eV": 3.46, "percent_on_the_guest": 34}}, "0": {"nearest_atoms_Å": {"O": [1.93], "N": [1.94, 1.95, 1.98]}, "guest_off_its_site_Å": 0.37, "largest_move_of_a_host_atom_Å": 0.72, "the_cell's_moment_μB": 0, "highest_filled_orbital": {"eV": 0.52, "percent_on_the_guest": 24}, "lowest_empty_orbital": {"eV": 4.45, "percent_on_the_guest": 47}}, "-1": {"nearest_atoms_Å": {"O": [1.95], "N": [1.97, 2.03, 2.06]}, "guest_off_its_site_Å": 0.42, "largest_move_of_a_host_atom_Å": 0.8, "the_cell's_moment_μB": 1, "moment_on_the_guest_μB": 0.62, "highest_filled_orbital": {"eV": 1.51, "percent_on_the_guest": 39}, "lowest_empty_orbital": {"eV": 5.65, "percent_on_the_guest": 50}}, "-2": {"nearest_atoms_Å": {"O": [2.0], "N": [2.02, 2.16, 2.16]}, "guest_off_its_site_Å": 0.53, "largest_move_of_a_host_atom_Å": 0.91, "the_cell's_moment_μB": 2, "moment_on_the_guest_μB": 1.36, "highest_filled_orbital": {"eV": 2.88, "percent_on_the_guest": 46}, "lowest_empty_orbital": {"eV": 6.96, "percent_on_the_guest": 60}}, "-3": {"nearest_atoms_Å": {"N": [2.03, 2.16, 2.4], "O": [2.03], "Si": [2.29]}, "guest_off_its_site_Å": 0.75, "largest_move_of_a_host_atom_Å": 1.41, "the_cell's_moment_μB": 1, "moment_on_the_guest_μB": 0.63, "highest_filled_orbital": {"eV": 2.42, "percent_on_the_guest": 40}, "lowest_empty_orbital": {"eV": 6.33, "percent_on_the_guest": 53}}, "-4": {"nearest_atoms_Å": {"O": [2.02], "N": [2.06, 2.36, 2.41], "Si": [2.17]}, "guest_off_its_site_Å": 0.83, "largest_move_of_a_host_atom_Å": 1.47, "the_cell's_moment_μB": 0, "highest_filled_orbital": {"eV": 3.24, "percent_on_the_guest": 51}, "lowest_empty_orbital": {"eV": 8.71, "percent_on_the_guest": 7}}}}}, "structure": {"host": {"relaxed_in": "r²SCAN", "relaxed_by": "our DFT code", "cell": {"a": 8.885, "b": 5.501, "c": 4.856}, "sites": [["Si", "8b", 0.1768, 0.1507, 0], ["O", "4a", 0, 0.2111, 0.0515], ["N", "8b", 0.2182, 0.1241, 0.6551]], "starting_structure": "a measured one from the Crystallography Open Database"}, "defect_in_r²SCAN": {"supercell_vectors_Å": [[8.885, -5.501, 0.0], [-8.885, -5.501, 0.0], [0.0, -5.501, -9.712]], "the_16_nearest_atoms_from_the_guest_by_charge_Å": {"+2": [["O", -1.71, 0.59, 0.37], ["N", 1.29, 1.14, 0.81], ["N", 0.81, -0.38, -1.7], ["N", 0.46, -1.73, 0.76], ["Si", 0.2, -1.85, -2.44], ["Si", 0.15, -1.81, 2.5], ["Si", 1.6, 1.0, -2.45], ["O", -1.36, -1.87, -2.06], ["Si", 1.55, 2.7, -0.02], ["Si", 1.56, 0.94, 2.54], ["N", 1.07, 2.43, -1.64], ["Si", -3.22, -0.08, 0.04], ["N", 0.56, -0.29, 3.19], ["Si", 1.48, -2.92, -0.03], ["N", 1.05, -3.1, -1.67], ["O", -1.42, -2.09, 2.71]], "+1": [["O", -1.63, 0.72, 0.68], ["N", 0.93, -0.34, -1.68], ["N", 0.49, -1.71, 0.8], ["N", 1.28, 1.21, 0.86], ["Si", 0.31, -1.78, -2.4], ["O", -1.26, -1.85, -2.03], ["Si", 0.22, -1.73, 2.53], ["Si", -3.09, 0.07, 0.17], ["Si", 1.67, 1.05, -2.39], ["Si", 1.58, 2.72, 0.05], ["Si", 1.6, 1.01, 2.54], ["N", 1.14, 2.49, -1.6], ["Si", 1.55, -2.84, 0.03], ["N", 0.65, -0.23, 3.25], ["N", -3.24, -0.1, -1.53], ["N", 1.16, -3.04, -1.63]], "0": [["N", 0.51, -1.69, 0.89], ["O", -1.56, 0.62, 1.06], ["N", 1.28, 1.2, 0.93], ["N", 1.1, -0.34, -1.64], ["O", -1.14, -1.79, -1.9], ["Si", 0.45, -1.73, -2.31], ["Si", -2.97, 0.12, 0.37], ["Si", 1.76, 1.05, -2.31], ["Si", 0.24, -1.69, 2.6], ["Si", 1.61, 2.69, 0.14], ["N", 1.18, 2.49, -1.51], ["Si", 1.6, -2.79, 0.13], ["Si", 1.62, 1.02, 2.6], ["N", -3.1, -0.03, -1.36], ["N", 0.7, -0.21, 3.35], ["N", 1.25, -3.03, -1.53]], "-1": [["N", 1.07, -0.31, -1.65], ["O", -1.51, 0.59, 1.18], ["N", 0.51, -1.78, 0.92], ["N", 1.4, 1.23, 0.94], ["Si", -2.86, 0.1, 0.41], ["Si", 0.5, -1.74, -2.29], ["O", -1.1, -1.94, -2.0], ["Si", 1.81, 1.05, -2.28], ["Si", 0.31, -1.7, 2.6], ["Si", 1.7, 2.69, 0.17], ["N", 1.31, 2.53, -1.51], ["Si", 1.63, -2.81, 0.17], ["Si", 1.7, 1.03, 2.58], ["N", -3.02, -0.07, -1.34], ["N", 0.79, -0.22, 3.35], ["N", 1.33, -3.02, -1.51]], "-2, not settled": [["N", 1.05, -0.24, -1.68], ["O", -1.31, 0.56, 1.45], ["N", 0.67, -1.75, 0.91], ["N", 1.74, 1.26, 0.93], ["Si", -2.46, 0.04, 0.38], ["Si", 0.62, -1.72, -2.31], ["Si", 0.5, -1.66, 2.58], ["O", -0.96, -2.09, -2.15], ["N", -2.83, -0.11, -1.38], ["Si", 1.92, 1.06, -2.27], ["Si", 1.79, -2.77, 0.16], ["Si", 1.94, 2.71, 0.18], ["N", 1.53, 2.57, -1.52], ["Si", 1.92, 1.06, 2.55], ["N", -2.93, -1.52, 1.02], ["N", 1.0, -0.19, 3.34]], "-3": [["N", 0.95, -0.21, -1.79], ["O", -1.26, -0.03, 1.64], ["N", 0.98, -1.75, 0.84], ["Si", -2.26, -0.15, 0.14], ["N", 1.9, 1.16, 0.82], ["Si", 0.69, -1.74, -2.4], ["Si", 0.73, -1.74, 2.48], ["Si", 1.97, 0.98, -2.37], ["N", -2.82, -0.28, -1.61], ["O", -0.88, -2.21, -2.29], ["Si", 2.06, 2.61, 0.06], ["N", -2.79, -1.69, 0.78], ["Si", 2.09, 0.99, 2.44], ["N", 1.66, 2.52, -1.64], ["Si", 1.96, -2.84, 0.05], ["N", 1.2, -0.26, 3.25]], "-4": [["O", -1.2, -0.1, 1.67], ["N", 0.97, -0.25, -1.81], ["Si", -2.17, -0.16, 0.04], ["N", 1.26, -1.79, 0.87], ["N", 1.96, 1.09, 0.8], ["Si", 0.74, -1.79, -2.39], ["Si", 0.87, -1.82, 2.45], ["Si", 2.02, 0.9, -2.37], ["N", -2.71, -1.72, 0.72], ["N", -2.81, -0.37, -1.69], ["Si", 2.13, 2.54, 0.04], ["O", -0.82, -2.28, -2.33], ["Si", 2.18, 0.91, 2.41], ["N", 1.77, 2.46, -1.66], ["Si", -2.07, -1.57, 2.31], ["N", 1.3, -0.34, 3.25]]}}}, "notes": {"on all the methods": ["Charges from +2 to −4 were calculated, in a supercell of 80 atoms whose images lie 10.4 Å apart. There, at one mean-value k-point, away from Γ, VASP relaxed 115 defect structures with PBEsol, and then, with r²SCAN, the best at each charge that the defect held. A relaxation stops, often at its first step in the second functional, once it is predicted to gain under 4 meV more in the first or 8 meV in the second (16 after its first step), and that gain is counted. One that runs out of steps may have up to 50 meV left. The size correction (after Kumagai and Oba) uses a static permittivity of 5.4 to 6.5 by axis. Of the structures in PBEsol, 60 began from random distortions, at charges of +2, +1, 0, −1, −2, −3 and −4. Where PBEsol left other forms near the best there, the lowest few were relaxed in r²SCAN too. Last, six in PBEsol began from the best structure of a nearby charge. That stage, with its finds carried to nearby charges, lowered the first supercell's own state by 1.24 eV at −4. Since the first supercell's size can decide between close structures, one more of them, at a charge of 0, was relaxed in r²SCAN in a larger one too. No clearly lower state came of that.", "An electron that might trap itself beside it wasn't sought.", "Only the nearest neighbours are listed, so longer bonds may be left out.", "Every value leaves out spin–orbit coupling, which in r²SCAN hardly changes the host's gap. It is strong in the 5d shell of Pt, so any level or spin that involves that shell is less sure.", "The host was relaxed with its symmetry kept. On a coarser k-mesh that both codes took, VASP's gap with the supercell's PAW files differs from our DFT code's in HSE06 by +0.005 eV (+0.1%), and in DD-RSH-CAM by +0.015 eV (+0.2%).", "DD-RSH-CAM's share of exact exchange comes from the electronic permittivity in r²SCAN, and wasn't made self-consistent. Fitted to the screening in the random-phase approximation on r²SCAN's bands, its inverse range is 1.41 Å⁻¹.", "The search can still miss a lower structure. In 91 settled defects of a random sample, twelve further random starting structures at each charge that they held lowered the least energy at some Fermi level by over 0.1 eV in 11, in r²SCAN's first supercell. The median of those falls was 0.4 eV (17% of the gap), and the largest 1.9 eV. Counting unstable charges too, 27 of 424 states fell by over 0.1 eV. This record's values include no such further random structures.", "To scale any error here, 0.1 eV is 1.5% of this crystal's gap in HSE06. The tests and other runs of ours that the methods' notes cite mostly used earlier builds of the programs."], "on r²SCAN": ["Aligned by the mean electrostatic potential, HSE06's valence-band top lies 0.72 eV below r²SCAN's, and its conduction-band bottom 0.27 eV above r²SCAN's, whose gap is 5.63 eV with the supercell's settings. Unless it is said below, a deep level stays put while those edges move, so its depth changes by that edge's shift.", "With r²SCAN, VASP also relaxed the states that are stable or nearly so in a larger supercell, of 160 atoms whose images lie 13.2 Å apart, and corrected them likewise. That changed their energies by −0.08 eV at +2, +0.01 eV at +1, +0.12 eV at 0, +0.06 eV at −1, −0.08 eV at −2, −0.08 eV at −3 and −0.16 eV at −4. The results include those changes, while the structures and the relaxation that follows a capture are the first cell's. Any other charge takes the change of the nearest one that was repeated. Counting from the valence-band top, the first cell alone gave (+2/+1) at 0.16 eV; (+1/0) at 1.30 eV; (0/−1) at 2.65 eV; (−1/−2) at 4.22 eV; (−2/−3) at 4.51 eV; (−3/−4) at 5.79 eV. A still larger cell might move (+1/0) and (−1/−2) by up to as much again, either way.", "At a charge of 0, it has 3 N at 1.99 Å and 1 O at 1.99 Å, where Si had 1 O at 1.62 Å and 3 N at 1.72 Å, and lies 0.4 Å off the site, and one O atom has moved 0.8 Å away from the defect's site. At a charge of −1, with one unpaired electron and 65% of the atoms' spin on one Pt, it has 3 N at 1.99 to 2.09 Å and 1 O at 2.01 Å, where Si had 1 O at 1.62 Å and 3 N at 1.72 Å, and lies 0.5 Å off the site, and one O atom has moved 0.9 Å away from the defect's site. At a charge of +1, with one unpaired electron and 64% of the atoms' spin on one Pt and one N, it has 1 O at 1.91 Å and 3 N at 1.95 Å, where Si had 1 O at 1.62 Å and 3 N at 1.72 Å, and lies 0.3 Å off the site. At a charge of +2, it has 1 O at 1.85 Å and 3 N at 1.91 to 1.95 Å, where Si had 1 O at 1.62 Å and 3 N at 1.72 Å. At a charge of −2, it has 3 N at 2.00 to 2.33 Å and 1 O at 2.03 Å, where Si had 1 O at 1.62 Å and 3 N at 1.72 Å, and lies 0.6 Å off the site, and one O atom has moved 1.1 Å away from the defect's site.", "At a charge of 0 the defect can capture an electron from the conduction-band bottom, which frees 4.03 eV. The atoms then move, by 1.8 amu^½ Å in mass-weighted distance, and give 0.74 eV to phonons, so the emission peaks at 3.29 eV. Of that relaxation, 0.29 eV is the correction for the cell's size, mostly for the ions' polarisation beyond it. The motion and its forces are only those within the cell. By the forces that set off that motion, the phonons' mean energy is 97 meV, and so the Huang–Rhys factor is 7.6. That makes the band 0.63 eV wide at half its height in the cold, and 0.65 eV at 300 K. The two states' parabolas cross 3.7 eV up, which is the classical barrier to capture without light. Any error in HSE06's gap passes into these energies. Stiff modes rule the phonons' mean energy, so the Huang–Rhys factor is a lower bound. This isn't the light of a transition within Pt's own d or f shells, which wasn't calculated. The electron is taken from its band's edge, though by this method it first traps itself in this crystal, by perhaps 0.17 eV, which would lower the zero-phonon line by as much. In our tests of an earlier version of this method in GaN, emission peaks were 0.15 to 0.9 eV too low, or 4 to 26% of its gap.", "Where Pt has a partly filled d or f shell, its levels are less sure, since r²SCAN misplaces such a shell. The spin isn't settled, since in the first supercell, with two unpaired electrons the charge of −2 lies only about 0.02 eV higher than with none. That near the valence-band top, and at so high a charge, (+2/+1) may not lie in the gap at all, given the error of the correction for the cell's size.", "N₂ and O₂ are taken as no richer than at 1000 K and 1 bar, and all else is at 0 K. With the Fermi level less than 0.37 eV below the conduction-band bottom its energy is below zero, so it would form until it had pushed the Fermi level back.", "The supercell's shape and volume were held, and the strain around this Pt reaches its images, so the formation energies may be too high or too low.", "The size correction reaches 4.6 eV in the first supercell, so the energy at a charge of −3 and −4 is less sure. The level (+2/+1) lies inside r²SCAN's own valence band, and would leave the gap if it moved with that edge to HSE06's. By this method, the last hole at a charge of +2 is bound hardly more deeply, if at all, than one that traps itself in the perfect crystal, which gains 0.26 eV with its self-interaction avoided. So it may belong or pass to the host, and that charge may not be stable. Its structure at a charge of −3 and −4 isn't described here, and may differ by bonds that are broken or made. HSE06 often makes so wide a gap too narrow, by a few tenths of an eV or, in the widest, by over 2 eV, so levels may lie further from one edge or both than is given, and one just inside the true gap may be missed. The edges' error also passes into the formation energies of charged states, and of those with a shallow or localised carrier.", "The chemical potentials rest on energies at 0 K in r²SCAN, by our DFT code, of the elements, the host and any competing phases, each relaxed within its symmetry and searched for lower magnetic states in small cells. Those phases were picked from lists of known and predicted crystals by earlier calculations and learned potentials' estimates, so one may have been missed. Unmeasured cells that seem to be only the host with a little of the guest weren't counted."], "on HSE06": ["Our DFT code then relaxed the perfect cell and ten of the defect's structures in HSE06, on the same lattice. The perfect cell's atoms hardly moved. The valence-band top and the gap of 6.60 eV are HSE06's by our DFT code for the crystal's own cell, whose atoms were relaxed likewise, but on a k-mesh and with its symmetry kept. That narrowed the gap by 0.02 eV.", "At each structure's end our DFT code searched for a lower electronic state, with the net spin free. The atoms were held in that search, so it can miss a state that is lower only once they have moved. For the states that count it found none more than 0.03 eV lower.", "At a charge of −2 the defect was also relaxed from the structure and spin that it has in DD-RSH-CAM, which gave no clearly lower state that it holds tightly.", "With r²SCAN, VASP also relaxed the states that are stable or nearly so in a larger supercell, of 160 atoms whose images lie 13.2 Å apart, and corrected them likewise. That changed their energies by −0.08 eV at +2, +0.01 eV at +1, +0.12 eV at 0, +0.06 eV at −1, −0.08 eV at −2, −0.08 eV at −3 and −0.16 eV at −4. HSE06 wasn't run in that cell, and its energies at those charges are given the same changes. A still larger cell might move a level by up to as much again, either way. Any other charge takes the change of the nearest one that was repeated.", "As the Fermi level rises through the gap, the defect's charge goes from +1 to 0, then −1, then −2, then −3, then −4. (+1/0) lies 1.04 eV above the valence-band top and 5.55 eV below the conduction-band bottom. (0/−1) lies 2.40 eV above the valence-band top and 4.20 eV below the conduction-band bottom. (−1/−2) lies 3.99 eV above the valence-band top and 2.61 eV below the conduction-band bottom. (−2/−3) lies 4.57 eV above the valence-band top and 2.03 eV below the conduction-band bottom. (−3/−4) lies 5.59 eV above the valence-band top and 1.01 eV below the conduction-band bottom.", "Counting from the valence-band top, the study from r²SCAN's energies, in HSE06's gap of 6.62 eV on r²SCAN's structure, has (+2/+1) at 0.25 eV; (+1/0) at 1.41 eV; (0/−1) at 2.59 eV; (−1/−2) at 4.08 eV; (−2/−3) at 4.51 eV; (−3/−4) at 5.71 eV.", "At a charge of 0, it has 1 O at 1.95 Å and 3 N at 1.95 to 1.98 Å, where Si had 1 O at 1.62 Å and 3 N at 1.72 Å, and lies 0.4 Å off the site, and one O atom has moved 0.7 Å away from the defect's site. At a charge of +1, with one unpaired electron and 63% of the atoms' spin on one Pt and one N, it has 1 O at 1.88 Å and 3 N at 1.93 Å, where Si had 1 O at 1.62 Å and 3 N at 1.72 Å, and lies 0.3 Å off the site. At a charge of −1, with one unpaired electron and 59% of the atoms' spin on one Pt, it has 1 O at 1.97 Å and 3 N at 1.98 to 2.06 Å, where Si had 1 O at 1.62 Å and 3 N at 1.72 Å, and lies 0.4 Å off the site, and one O atom has moved 0.8 Å away from the defect's site. At a charge of −2, it has 3 N at 1.98 to 2.34 Å and 1 O at 1.99 Å, where Si had 1 O at 1.62 Å and 3 N at 1.72 Å, and lies 0.6 Å off the site, and one O atom has moved 1.0 Å away from the defect's site. At a charge of −3, with one unpaired electron and 59% of the atoms' spin on one Pt, it has 3 N at 2.02 to 2.37 Å, 1 O at 2.04 Å and 1 Si at 2.27 Å, where Si had 1 O at 1.62 Å and 3 N at 1.72 Å, and lies 0.7 Å off the site, and one O atom has moved 1.4 Å away from the defect's site.", "The defect's own relaxation in HSE06 gained 0.08 eV at +2, 0.06 eV at +1, 0.06 eV at 0, 0.05 eV at −1, 0.10 eV at −2, 0.01 eV at −3 and 0.02 eV at −4.", "At a charge of −2 the defect can capture a hole from the valence-band top, which frees 3.99 eV. The atoms then move, by 3.3 amu^½ Å in mass-weighted distance, and give 1.06 eV to phonons, so the emission peaks at 2.92 eV. Of that relaxation, 0.27 eV is the correction for the cell's size, mostly for the ions' polarisation beyond it. The motion and its forces are only those within the cell. By the forces that set off that motion, the phonons' mean energy is 71 meV, and so the Huang–Rhys factor is 15. That makes the band 0.65 eV wide at half its height in the cold, and 0.69 eV at 300 K. The two states' parabolas cross 2.0 eV up, which is the classical barrier to capture without light. Any error in HSE06's gap passes into these energies. Stiff modes rule the phonons' mean energy, so the Huang–Rhys factor is a lower bound. This isn't the light of a transition within Pt's own d or f shells, which wasn't calculated. This hybrid's light, as it's calculated here, wasn't checked against measurement.", "Where Pt has a partly filled d or f shell, its levels are less sure, since its starting structures and spins come from semilocal functionals, and a hybrid too can misplace such a shell.", "HSE06 often makes so wide a gap too narrow, by a few tenths of an eV or, in the widest, by over 2 eV, so levels may lie further from one edge or both than is given, and one just inside the true gap may be missed."], "on DD-RSH-CAM": ["Our DFT code then relaxed the perfect cell and nine of the defect's structures in DD-RSH-CAM, on the same lattice. The perfect cell's atoms moved by up to 0.09 Å, which gained 0.27 eV, and the defect's structures were given the same moves beforehand. The valence-band top and the gap of 8.13 eV are DD-RSH-CAM's by our DFT code for the crystal's own cell, whose atoms were relaxed likewise, but on a k-mesh and with its symmetry kept. That narrowed the gap by 0.09 eV. DD-RSH-CAM's share of exact exchange falls from 100% at short range to 31% at long range, which is the inverse of the crystal's electronic permittivity, and is half way between at 0.3 Å.", "At each structure's end our DFT code searched for a lower electronic state, with the net spin free. The atoms were held in that search, so it can miss a state that is lower only once they have moved. For the states that count it found none more than 0.03 eV lower.", "With r²SCAN, VASP also relaxed the states that are stable or nearly so in a larger supercell, of 160 atoms whose images lie 13.2 Å apart, and corrected them likewise. That changed their energies by −0.08 eV at +2, +0.01 eV at +1, +0.12 eV at 0, +0.06 eV at −1, −0.08 eV at −2, −0.08 eV at −3 and −0.16 eV at −4. DD-RSH-CAM wasn't run in that cell, and its energies at those charges are given the same changes. A still larger cell might move a level by up to as much again, either way. Any other charge takes the change of the nearest one that was repeated.", "As the Fermi level rises through the gap, the defect's charge goes from +2 to +1, then 0, then −1, then −2, then −3, then −4. (+2/+1) lies 0.36 eV above the valence-band top and 7.77 eV below the conduction-band bottom. (+1/0) lies 1.72 eV above the valence-band top and 6.41 eV below the conduction-band bottom. (0/−1) lies 3.19 eV above the valence-band top and 4.94 eV below the conduction-band bottom. (−1/−2) lies 4.97 eV above the valence-band top and 3.16 eV below the conduction-band bottom. (−2/−3) lies 5.80 eV above the valence-band top and 2.32 eV below the conduction-band bottom. (−3/−4) lies 6.60 eV above the valence-band top and 1.53 eV below the conduction-band bottom.", "Counting from the valence-band top, the study from r²SCAN's energies, in HSE06's gap of 6.6 eV, has (+2/+1) at 0.25 eV; (+1/0) at 1.41 eV; (0/−1) at 2.59 eV; (−1/−2) at 4.08 eV; (−2/−3) at 4.51 eV; (−3/−4) at 5.71 eV. That puts (+2/+1) 6.37 eV, (+1/0) 5.21 eV, (0/−1) 4.03 eV, (−1/−2) 2.53 eV, (−2/−3) 2.11 eV and (−3/−4) 0.90 eV below HSE06's conduction-band bottom.", "At a charge of 0, it has 1 O at 1.93 Å and 3 N at 1.94 to 1.98 Å, where Si had 1 O at 1.61 Å and 3 N at 1.72 Å, and lies 0.4 Å off the site, and one O atom has moved 0.7 Å away from the defect's site. At a charge of +1, with one unpaired electron and 83% of the atoms' spin on one Pt, one N and one O, it has 1 O at 1.87 Å and 3 N at 1.92 Å, where Si had 1 O at 1.61 Å and 3 N at 1.72 Å, and lies 0.3 Å off the site. At a charge of −1, with one unpaired electron and 61% of the atoms' spin on one Pt, it has 1 O at 1.95 Å and 3 N at 1.97 to 2.06 Å, where Si had 1 O at 1.61 Å and 3 N at 1.72 Å, and lies 0.4 Å off the site, and one O atom has moved 0.8 Å away from the defect's site. At a charge of +2, it has 1 O at 1.80 Å and 3 N at 1.85 to 1.91 Å, where Si had 1 O at 1.61 Å and 3 N at 1.72 Å. At a charge of −2, with two unpaired electrons and 68% of the atoms' spin on one Pt, it has 1 O at 2.00 Å and 3 N at 2.02 to 2.16 Å, where Si had 1 O at 1.61 Å and 3 N at 1.72 Å, and lies 0.5 Å off the site, and one O atom has moved 0.9 Å away from the defect's site.", "The defect's own relaxation in DD-RSH-CAM gained 0.16 eV at +2, 0.10 eV at +1, 0.09 eV at 0, 0.08 eV at −1, 0.35 eV at −2, 0.09 eV at −3 and 0.10 eV at −4.", "At a charge of 0 the defect can capture an electron from the conduction-band bottom, which frees 4.94 eV. The atoms then move, by 1.6 amu^½ Å in mass-weighted distance, and give 0.87 eV to phonons, so the emission peaks at 4.07 eV. Of that relaxation, 0.30 eV is the correction for the cell's size, mostly for the ions' polarisation beyond it. The motion and its forces are only those within the cell. By the forces that set off that motion, the phonons' mean energy is 109 meV, and so the Huang–Rhys factor is 8.0. That makes the band 0.73 eV wide at half its height in the cold, and 0.74 eV at 300 K. The two states' parabolas cross 4.7 eV up, which is the classical barrier to capture without light. Any error in DD-RSH-CAM's gap passes into these energies. Stiff modes rule the phonons' mean energy, so the Huang–Rhys factor is a lower bound. This isn't the light of a transition within Pt's own d or f shells, which wasn't calculated. This hybrid's light, as it's calculated here, wasn't checked against measurement.", "Where Pt has a partly filled d or f shell, its levels are less sure, since its starting structures and spins come from semilocal functionals, and a hybrid too can misplace such a shell.", "In the study in r²SCAN, the last hole at a charge of +2 is bound hardly more deeply, if at all, than one that traps itself in the perfect crystal, which gains 0.26 eV with its self-interaction avoided. So it may belong or pass to the host, and that charge may not be stable. In our tests on oxides of Zn, Cd or main-group metals, DD-RSH-CAM's gap was usually wider than the measured one, in nine of them by 0.7 eV on average. So this gap may be too wide, and levels may lie nearer one edge or both than is given.", "The search can miss holes that are trapped on separate anions, and the hybrid was given a further start for them only where its notes say so, on one choice of atoms. So a state with several holes may lie lower than any here, by some tenths of an eV or more, which would move or add levels on the valence band's side."]}, "run_times": ["HSE06 single point, with a search for lower states, in our DFT code (80 atoms): 199 s on 8 vCPUs (AMD EPYC).", "HSE06 relaxation, with a search for lower states, in our DFT code (80 atoms): 94 s on 8 vCPUs (AMD EPYC).", "HSE06 band edges of the host in our DFT code (10 atoms): 11 s on 16 vCPUs (AMD EPYC).", "HSE06 relaxation of the host's own cell in our DFT code (10 atoms): 100 s on 8 vCPUs (Intel Xeon).", "HSE06 band edges of the host in our DFT code (10 atoms): 27 s on 8 vCPUs (Intel Xeon).", "HSE06 relaxation, with a search for lower states, in our DFT code, 10 runs (80 atoms): 17 to 44 s each on one H200.", "DD-RSH-CAM single point, with a search for lower states, in our DFT code (80 atoms): 254 s on 8 vCPUs (AMD EPYC).", "DD-RSH-CAM relaxation, with a search for lower states, in our DFT code (80 atoms): 207 s on 8 vCPUs (AMD EPYC).", "DD-RSH-CAM band edges of the host in our DFT code (10 atoms): 16 s on 16 vCPUs (AMD EPYC).", "DD-RSH-CAM relaxation of the host's own cell in our DFT code (10 atoms): 52 s on 8 vCPUs (AMD EPYC).", "DD-RSH-CAM band edges of the host in our DFT code (10 atoms): 79 s on 8 vCPUs (Intel Xeon).", "DD-RSH-CAM relaxation, with a search for lower states, in our DFT code, 9 runs (80 atoms): 25 to 52 s each on one H200.", "HSE06 single point, with a search for lower states, in our DFT code (80 atoms): 13 s on one H200.", "DD-RSH-CAM single point, with a search for lower states, in our DFT code (80 atoms): 33 s on one H200.", "HSE06 single point of a reference in our DFT code, 2 runs (1 to 2 atoms): 11 to 17 s each on 8 vCPUs (AMD EPYC).", "r²SCAN single point, with a search for lower states, in our DFT code, 8 runs (80 atoms): 34 to 182 s each on 8 vCPUs (AMD EPYC, Intel Xeon).", "r²SCAN single point of a reference in our DFT code, 2 runs (1 to 2 atoms): 2 to 3 s each on 8 vCPUs (AMD EPYC).", "G₀W₀ of the host in our DFT code (10 atoms): 15 s on 16 vCPUs (AMD EPYC).", "G₀W₀ of a doped supercell in our DFT code, 4 runs (80 atoms): 46 to 88 s each on 16 vCPUs (AMD EPYC, Intel Xeon)."]}